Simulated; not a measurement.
{"formula": "CsNbB2O6", "space_group": "Pmn2_1", "property": "lattice thermal conductivity", "of": {"temperature_K": 300}, "method": {"name": "harmonic phonons by finite displacements in r²SCAN", "program": "Our DFT code for the forces and phonopy 4.13 for the interpolation, with our own scripts for the force constants and sums", "known_error": "In our tests of r²SCAN, 11 of 136 crystals with a measured structure had an imaginary mode, and in 7 crystals whose lowest mode was at 20i to 73i cm⁻¹, VASP's lay within 9 cm⁻¹ of it."}, "notes": ["Wavevectors q are in the reciprocal axes of the conventional cell.", "The remaining notes are on the crystal's structure and ground state.", "In a wide-gap oxide of Ti, V, Nb, Ta, Mo or W, the gap in r²SCAN is typically 0 to 15% below the measured edge of absorption, by our tests."], "caution": "Some of these results are doubtful; see the notes after them.", "values": {"conductivity_W_per_m_K": null}, "structure": {"cell": {"a": 7.579, "b": 3.996, "c": 9.766}, "sites": [["Cs", "2a", 0, 0.0305, 0], ["Nb", "2a", 0, 0.3859, 0.3897], ["B", "4b", 0.1632, 0.5111, 0.678], ["O", "2a", 0, 0.5346, 0.7439], ["O", "2a", 0, 0.937, 0.3889], ["O", "4b", 0.1765, 0.4408, 0.5429], ["O", "4b", 0.191, 0.4346, 0.2551]], "relaxed_in": "r²SCAN", "starting_structure": "a measured one from the Crystallography Open Database"}, "ground_state": {"method": "r²SCAN", "program": "our DFT code", "energy_above_hull_meV_per_atom": 0, "magnetic_order": "none"}, "notes_on_the_results": {"notes": ["No conductivity was calculated, since the Boltzmann equation needs every phonon to be real.", "There are imaginary modes at 1 of the 8 wavevectors that were calculated. The lowest calculated mode is 20i cm⁻¹ at q = (0, 1/2, 0). It has 71% of its kinetic energy on O and 21% on Cs. O moves furthest. So the crystal would probably distort at 0 K, unless zero-point motion prevents it. Heat can make such a structure stable, which harmonic phonons can't show."]}, "run_times": {"this_property": ["Our DFT code, r²SCAN single point, 35 runs (20 atoms, 32 k-points): 10 to 13 s each on 4 vCPUs (AMD EPYC), summing to 6.7 min.", "Our DFT code, r²SCAN single point, 111 runs (40 atoms, 16 k-points): 10 to 18 s each on 16 vCPUs (AMD EPYC), summing to 23 min.", "Our DFT code, r²SCAN DFPT permittivity and Born charges with their ground state (20 atoms, 36 k-points, further k-points of its own for the field's response): 16 s on 16 vCPUs (AMD EPYC).", "phonopy, phonon spectrum and thermal properties from given force constants (20 atoms): 13 s on 4 vCPUs (Intel Xeon).", "phonopy, phonon density of states from given force constants (20 atoms): 3 s on 4 vCPUs (Intel Xeon).", "Together these used 6.6 vCPU-hours."]}}